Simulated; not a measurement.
{"series": "Adatoms on Ru(0001) under 3% of biaxial tension", "what_changes": "the adatom", "about": "These values are gathered from the members' own records, and the series may have further members that aren't given here. A pair of members is compared in the methods that have both. The methods disagree on it if two put it in opposite orders, each by more than any stated margin, and it's otherwise too close to tell if one is within that margin. Signs are counted likewise. A percentage is null where the mean size is within the margin. Agreement between methods doesn't show that they're right.", "quantities": [{"quantity": "barrier for hopping, in the easiest direction, in eV", "methods_and_checks": ["Plane-wave PAW in the DFT code. Sites and paths were searched on a learned potential that was corrected to each member's first method, and were converged in every semilocal one, while any hybrid's values are single points. A barrier for hopping is the highest saddle on the lowest route that was found from the adatom's lowest site to a copy of it, less that site's energy. On flat faces, mostly of metals, r²SCAN+rVV10's barriers have a median error of 26% against 87 measurements, which misses our mark of 20%. No strained, capped, alloyed or partly covered metal was among them."], "members": [{"member": "Al", "r²SCAN+rVV10": 0.253, "PBEsol": 0.224, "RPBE": 0.212}, {"member": "Ti", "r²SCAN+rVV10": 0.397, "PBEsol": 0.37, "RPBE": 0.351}, {"member": "Mn", "note": "Its own record lists a doubt.", "r²SCAN+rVV10": 0.209, "PBEsol": 0.263, "RPBE": 0.193}, {"member": "Co", "note": "Its own record lists a doubt.", "r²SCAN+rVV10": 0.258, "PBEsol": 0.381, "RPBE": 0.295}, {"member": "Ni", "note": "Its own record lists a doubt.", "r²SCAN+rVV10": 0.367, "PBEsol": 0.409, "RPBE": 0.357}, {"member": "Cu", "r²SCAN+rVV10": 0.162, "PBEsol": 0.159, "RPBE": 0.119}, {"member": "Mo", "r²SCAN+rVV10": 0.546, "PBEsol": 0.536, "RPBE": 0.51}, {"member": "Ru", "r²SCAN+rVV10": 0.567, "PBEsol": 0.64, "RPBE": 0.598}, {"member": "Ag", "r²SCAN+rVV10": 0.079, "PBEsol": 0.085, "RPBE": 0.06}, {"member": "Ta", "r²SCAN+rVV10": 0.52, "PBEsol": 0.497, "RPBE": 0.473}, {"member": "W", "r²SCAN+rVV10": 0.6, "PBEsol": 0.583, "RPBE": 0.563}, {"member": "Ir", "r²SCAN+rVV10": 0.653, "PBEsol": 0.706, "RPBE": 0.657}, {"member": "Pt", "r²SCAN+rVV10": 0.514, "PBEsol": 0.459, "RPBE": 0.387}, {"member": "Au", "r²SCAN+rVV10": 0.122, "PBEsol": 0.13, "RPBE": 0.097}], "agreement": {"margin": 0.02, "all methods": {"on_each_member's_sign": {"agree": 14, "disagree": 0}, "on_each_pair's_order": {"agree": 85, "disagree": 3, "too_close_to_tell": 3}}, "PBEsol against r²SCAN+rVV10": {"on_each_member's_sign": {"agree": 14, "disagree": 0}, "on_each_pair's_order": {"agree": 85, "disagree": 3, "too_close_to_tell": 3}, "mean_difference": 0.0139, "mean_absolute_difference_as_percent_of_the_mean_size": 10.0, "mean_absolute_difference_in_changes_between_members_as_percent_of_their_mean_size": 24.2}, "RPBE against r²SCAN+rVV10": {"on_each_member's_sign": {"agree": 14, "disagree": 0}, "on_each_pair's_order": {"agree": 86, "disagree": 1, "too_close_to_tell": 4}, "mean_difference": -0.0268, "mean_absolute_difference_as_percent_of_the_mean_size": 9.9, "mean_absolute_difference_in_changes_between_members_as_percent_of_their_mean_size": 18.5}}}, {"quantity": "adsorption energy, in eV", "methods_and_checks": ["Plane-wave PAW in the DFT code. Sites and paths were searched on a learned potential that was corrected to each member's first method, and were converged in every semilocal one, while any hybrid's values are single points. An adsorption energy is from the clean slab and the free atom, and is negative where the atom binds. Against 26 measured adsorption energies of metal atoms, nearly all on metals, r²SCAN+rVV10's median error is 26% (0.53 eV; always guessing the measured median gives 15%), and it binds too strongly in 21. That misses our mark of 10%."], "members": [{"member": "Al", "r²SCAN+rVV10": -4.766, "PBEsol": -4.741, "RPBE": -3.951}, {"member": "Ti", "r²SCAN+rVV10": -6.002, "PBEsol": -6.858, "RPBE": -5.703}, {"member": "Mn", "note": "Its own record lists a doubt.", "r²SCAN+rVV10": -3.772, "PBEsol": -4.094, "RPBE": -3.129}, {"member": "Co", "note": "Its own record lists a doubt.", "r²SCAN+rVV10": -4.197, "PBEsol": -4.975, "RPBE": -3.684}, {"member": "Ni", "note": "Its own record lists a doubt.", "r²SCAN+rVV10": -4.238, "PBEsol": -4.905, "RPBE": -3.742}, {"member": "Cu", "r²SCAN+rVV10": -3.7, "PBEsol": -3.676, "RPBE": -2.821}, {"member": "Mo", "r²SCAN+rVV10": -5.286, "PBEsol": -6.334, "RPBE": -4.989}, {"member": "Ru", "r²SCAN+rVV10": -5.581, "PBEsol": -6.558, "RPBE": -5.063}, {"member": "Ag", "r²SCAN+rVV10": -3.028, "PBEsol": -2.979, "RPBE": -2.16}, {"member": "Ta", "r²SCAN+rVV10": -8.267, "PBEsol": -8.837, "RPBE": -7.388}, {"member": "W", "r²SCAN+rVV10": -7.101, "PBEsol": -7.914, "RPBE": -6.532}, {"member": "Ir", "r²SCAN+rVV10": -6.526, "PBEsol": -7.243, "RPBE": -5.749}, {"member": "Pt", "r²SCAN+rVV10": -5.857, "PBEsol": -6.081, "RPBE": -4.845}, {"member": "Au", "r²SCAN+rVV10": -3.827, "PBEsol": -3.75, "RPBE": -2.817}], "agreement": {"margin": 0.02, "all methods": {"on_each_member's_sign": {"agree": 14, "disagree": 0}, "on_each_pair's_order": {"agree": 84, "disagree": 6, "too_close_to_tell": 1}}, "PBEsol against r²SCAN+rVV10": {"on_each_member's_sign": {"agree": 14, "disagree": 0}, "on_each_pair's_order": {"agree": 85, "disagree": 6}, "mean_difference": -0.485, "mean_absolute_difference_as_percent_of_the_mean_size": 9.9, "mean_absolute_difference_in_changes_between_members_as_percent_of_their_mean_size": 27.6}, "RPBE against r²SCAN+rVV10": {"on_each_member's_sign": {"agree": 14, "disagree": 0}, "on_each_pair's_order": {"agree": 87, "disagree": 3, "too_close_to_tell": 1}, "mean_difference": 0.684, "mean_absolute_difference_as_percent_of_the_mean_size": 13.3, "mean_absolute_difference_in_changes_between_members_as_percent_of_their_mean_size": 16.3}}}]}